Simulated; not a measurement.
{"formula": "Pd5SbTe", "space_group": "P4/mmm", "property": "plasma frequency and Fermi velocity", "method": {"name": "r²SCAN", "program": "The DFT code and BoltzTraP2 26.3.1", "known_error": "In our tests on 28 metals, its plasma frequencies missed the measured ones by 13% in the median and were mostly too high, most of all in the magnets Fe and FeSn, at 1.7 and 2.6 times the measured."}, "notes": ["BoltzTraP2 interpolated the bands from 1008 irreducible k-points. The sums over the Fermi surface are at 300 K, without spin–orbit coupling. The plasma frequency is Drude's, unscreened. All electrons are taken to have one mean free path λ, which isn't calculated. Correlations that make electrons heavier are left out."], "structure": {"cell": {"a": 4.246, "c": 6.937}, "sites": [["Pd", "1a", 0, 0, 0], ["Pd", "4i", 0, 0.5, 0.2623], ["Sb", "1c", 0.5, 0.5, 0], ["Te", "1b", 0, 0, 0.5]], "relaxed_in": "r²SCAN", "starting_structure": "a calculated one from the Alexandria database"}, "values": {"plasma_frequency_eV": 5.27, "rms_fermi_velocity_1e5_m_per_s": 5.57, "resistivity_times_mean_free_path_1e-16_ohm_m2": 10.4, "lowest_plasma_frequency_eV": 4.78, "highest_plasma_frequency_eV": 5.5, "resistivity_times_mean_free_path_along_best_axis_1e-16_ohm_m2": 9.43, "resistivity_times_mean_free_path_along_worst_axis_1e-16_ohm_m2": 13.1}, "ground_state": {"method": "r²SCAN", "program": "dft", "energy_above_hull_meV_per_atom": 66, "magnetic_order": "none"}, "notes_on_the_results": {"notes": ["The plasma frequency is 5.50 eV in the ab plane and 4.78 along c, with a root mean square of 5.27. On their own k-mesh, these sums have 0.61 states per eV and atom at the Fermi level.", "The resistivity times λ is 9.43 × 10⁻¹⁶ Ω m² in the ab plane and 13.1 along c, with a harmonic mean of 10.4."]}, "run_times": {"this_property": ["r²SCAN single point with band energies, 2 runs (7 atoms, 384 k-points): 16 s (bands at 72 k-points) and 18 s (bands at 165 k-points) on 4 vCPUs (AMD EPYC).", "r²SCAN single point with band energies, 5 runs (7 atoms, 384 k-points): from 9 s (bands at 390 k-points) to 17 s (bands at 1,008 k-points) on 16 vCPUs (AMD EPYC), summing to 67 s.", "BoltzTraP2, band interpolation and Boltzmann transport, 4 runs (7 atoms): from 5 s (4 bands, 72 irreducible k-points) to 10 s (5 bands, 1,008 irreducible k-points) on 4 vCPUs (AMD EPYC), summing to 27 s.", "Together these used 22 vCPU-minutes."]}}